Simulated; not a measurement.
{"formula": "K2SnCl4F2", "space_group": "C2/m", "property": "orbital make-up of the electronic states", "method": {"name": "r²SCAN+rVV10, with Löwdin's projections of the states", "program": "our DFT code", "known_error": "In our tests on 61 crystals, our DFT code and VASP agreed within 0.05 eV on a centre and 1 point on a share nine times in ten, but another choice of orbitals often changes a share by 10 to 60% of itself, and typically moves a centre by 0.1 eV, or by 0.3 for an early metal's d and 0.7 for a metal's p."}, "notes": ["Our DFT code projects the states on free atoms' orbitals, made orthogonal by Löwdin's method, and our own script averages over energy, so counts and shares are approximate.", "A shell's centre is the mean energy of the middle 80% of its filled states, over all its element's atoms, and its marks are the means around their 10% and 90% points. Its count includes its share of the bonds, so a formally empty shell has one too.", "What a shell has below the lowest energy that is counted, as in the 2s bands of N, O and F, is left out, so its count can be short.", "Energies are from the valence-band top, and states are counted down to −12 eV, or −17 for K 3p and Sn 5s. A shell may have gaps between its marks, so its centre is a mean and needn't be a level. Weight in a distant band can pull a mark far out, and the centre too.", "The shares of the highest filled and the lowest empty state are means over any states that are degenerate with them. Those within 0.3 eV can differ, since a flatter band nearby can outweigh that state.", "The rest of the states lies in shells that aren't named, such as most elements' outer s, or in no orbital, as between the atoms. Most metals' empty p shells aren't projected on, so their neighbours' counts and shares take in part of that weight.", "These states are calculated without spin–orbit coupling, which would split Sn 5p.", "The remaining notes are on the crystal's structure and ground state.", "The gap of a halide in r²SCAN+rVV10 is typically 25 to 35% too narrow, by our tests."], "caution": "The crystal's structure or ground state is in some doubt; see the notes after the results.", "values": {"filled_shells": {"K 3p": {"electrons_per_atom": 6.0, "centre_eV": -11.12, "lower_mark_eV": -11.2, "upper_mark_eV": -11.1}, "Sn 5s": {"electrons_per_atom": 0.9, "centre_eV": -7.01, "lower_mark_eV": -14.1, "upper_mark_eV": -5.9}, "Sn 5p": {"electrons_per_atom": 1.0, "centre_eV": -3.44, "lower_mark_eV": -4.1, "upper_mark_eV": -1.9}, "Cl 3p": {"electrons_per_atom": 5.5, "centre_eV": -1.32, "lower_mark_eV": -3.1, "upper_mark_eV": -0.5}, "F 2p": {"electrons_per_atom": 5.6, "centre_eV": -2.76, "lower_mark_eV": -4.5, "upper_mark_eV": -1.7}}, "shares_within_0.3_eV_of_the_valence_band_top_percent": {"Cl 3p": 99, "the rest": 1}, "shares_within_0.3_eV_of_the_conduction_band_bottom_percent": {"Sn 5s": 42, "Cl 3p": 28, "F 2p": 10, "the rest": 19}, "shares_of_the_highest_filled_state_percent": {"Cl 3p": 100}, "shares_of_the_lowest_empty_state_percent": {"Sn 5s": 40, "Cl 3p": 26, "F 2p": 10, "the rest": 24}}, "structure": {"cell": {"a": 8.99, "b": 9.713, "c": 6.525, "beta": 131.46}, "sites": [["K", "4g", 0, 0.2096, 0], ["Sn", "2c", 0, 0, 0.5], ["Cl", "4h", 0, 0.2507, 0.5], ["Cl", "4i", 0.2971, 0, 0.9802], ["F", "4i", 0.1494, 0, 0.3732]], "relaxed_in": "r²SCAN+rVV10", "starting_structure": "a calculated one, made by putting other elements into a structure from the Materials Project or the Crystallography Open Database and relaxing it with the learned potential PET-OMat"}, "ground_state": {"method": "r²SCAN+rVV10", "program": "our DFT code", "energy_above_hull_meV_per_atom": 16, "magnetic_order": "none"}, "notes_on_the_results": {"notes": ["The highest energy at which K 3p holds most of the states is −11.03 eV, and the next band begins 4.60 eV above that.", "The remaining notes are on the crystal's structure and ground state.", "The crystal's relaxation moved far from the starting structure."]}, "run_times": {"this_property": ["Our DFT code, r²SCAN+rVV10 single point with density of states (9 atoms, 5×5×5 k-mesh, 1,200-point k-mesh for the density of states): 27 s on 16 vCPUs (Intel Xeon)."]}}